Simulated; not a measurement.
{"formula": "ScGaMoO6", "space_group": "P4_2nm", "property": "orbital make-up of the electronic states", "method": {"name": "r²SCAN, with Löwdin's projections of the states", "program": "our DFT code", "known_error": "In our tests on 61 crystals, our DFT code and VASP agreed within 0.05 eV on a centre and 1 point on a share nine times in ten, but another choice of orbitals often changes a share by 10 to 60% of itself, and typically moves a centre by 0.1 eV, or by 0.3 for an early metal's d and 0.7 for a metal's p."}, "notes": ["Our DFT code projects the states on free atoms' orbitals, made orthogonal by Löwdin's method, and our own script averages over energy, so counts and shares are approximate.", "A shell's centre is the mean energy of the middle 80% of its filled states, over all its element's atoms, and its marks are the means around their 10% and 90% points. Its count includes its share of the bonds, so a formally empty shell has one too.", "What a shell has below the lowest energy that is counted, as in the 2s bands of N, O and F, is left out, so its count can be short.", "Energies are from the valence-band top, and states are counted down to −12 eV, or −17 for Ga 4s. A shell may have gaps between its marks, so its centre is a mean and needn't be a level. Weight in a distant band can pull a mark far out, and the centre too.", "The shares of the highest filled and the lowest empty state are means over any states that are degenerate with them. Those within 0.3 eV can differ, since a flatter band nearby can outweigh that state.", "The rest of the states lies in shells that aren't named, such as most elements' outer s, or in no orbital, as between the atoms. Most metals' empty p shells aren't projected on, so their neighbours' counts and shares take in part of that weight.", "The d shell of Sc is wide enough to take in part of the neighbours' states, so its weight in the filled states can be too high.", "The remaining notes are on the crystal's structure and ground state.", "The gap in r²SCAN is typically 20 to 30% too narrow, by our tests."], "values": {"filled_shells": {"Sc 3d": {"electrons_per_atom": 1.1, "centre_eV": -3.08, "lower_mark_eV": -5.5, "upper_mark_eV": -1.3}, "Ga 4s": {"electrons_per_atom": 0.5, "centre_eV": -6.24, "lower_mark_eV": -7.0, "upper_mark_eV": -3.3}, "Ga 4p": {"electrons_per_atom": 0.7, "centre_eV": -4.31, "lower_mark_eV": -5.8, "upper_mark_eV": -2.1}, "Mo 4d": {"electrons_per_atom": 3.3, "centre_eV": -4.64, "lower_mark_eV": -6.2, "upper_mark_eV": -2.7}, "O 2p": {"electrons_per_atom": 4.9, "centre_eV": -2.69, "lower_mark_eV": -5.5, "upper_mark_eV": -0.9}}, "shares_within_0.3_eV_of_the_valence_band_top_percent": {"O 2p": 99, "the rest": 1}, "shares_within_0.3_eV_of_the_conduction_band_bottom_percent": {"Mo 4d": 61, "O 2p": 26, "Ga 4s": 6, "Sc 3d": 4, "Ga 4p": 1, "the rest": 3}, "shares_of_the_highest_filled_state_percent": {"O 2p": 99}, "shares_of_the_lowest_empty_state_percent": {"Mo 4d": 60, "O 2p": 22, "Ga 4s": 8, "Sc 3d": 4, "the rest": 5}}, "structure": {"cell": {"a": 4.673, "c": 9.076}, "sites": [["Sc", "2a", 0, 0, 0], ["Ga", "2a", 0, 0, 0.3288], ["Mo", "2a", 0, 0, 0.6659], ["O", "4c", 0.1852, 0.1852, 0.4994], ["O", "4c", 0.1992, 0.1992, 0.8124], ["O", "4c", 0.2069, 0.2069, 0.1706]], "relaxed_in": "r²SCAN", "starting_structure": "a calculated one from the Alexandria database"}, "ground_state": {"method": "r²SCAN", "program": "our DFT code", "energy_above_hull_meV_per_atom": 87, "magnetic_order": "none"}, "run_times": {"this_property": ["Our DFT code, r²SCAN single point with density of states (18 atoms, 108 k-points, 864-point k-mesh for the density of states): 30 s on 16 vCPUs (AMD EPYC)."]}}